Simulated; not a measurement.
{"formula": "BaHgZnF6", "space_group": "P312", "property": "orbital make-up of the electronic states", "method": {"name": "r²SCAN, with Löwdin's projections of the states", "program": "our DFT code", "known_error": "In our tests on 61 crystals, our DFT code and VASP agreed within 0.05 eV on a centre and 1 point on a share nine times in ten, but another choice of orbitals often changes a share by 10 to 60% of itself, and typically moves a centre by 0.1 eV, or by 0.3 for an early metal's d and 0.7 for a metal's p."}, "notes": ["Our DFT code projects the states on free atoms' orbitals, made orthogonal by Löwdin's method, and our own script averages over energy, so counts and shares are approximate.", "A shell's centre is the mean energy of the middle 80% of its filled states, over all its element's atoms, and its marks are the means around their 10% and 90% points. Its count includes its share of the bonds, so a formally empty shell has one too.", "What a shell has below the lowest energy that is counted, as in the 2s bands of N, O and F, is left out, so its count can be short.", "In our tests against measurement (in arXiv:1505.05245 and arXiv:2007.11150), r²SCAN put the d states of Zn and Cd 1.6 to 3.2 eV too high.", "Energies are from the valence-band top, and states are counted down to −12 eV, or −17 for Ba 5p, Hg 5d and Zn 3d. A shell may have gaps between its marks, so its centre is a mean and needn't be a level. Weight in a distant band can pull a mark far out, and the centre too.", "The shares of the highest filled and the lowest empty state are means over any states that are degenerate with them. Those within 0.3 eV can differ, since a flatter band nearby can outweigh that state.", "The empty d shell of Ba is projected on for the shares, and not for the counts.", "The d shell of Ba is wide enough to take in part of the neighbours' states, so its weight in the filled states can be too high.", "These states are calculated without spin–orbit coupling, which would split Ba 5p and Hg 5d.", "The remaining notes are on the crystal's structure and ground state.", "The gap of a halide in r²SCAN is typically 25 to 35% too narrow, by our tests."], "caution": "Some of these results are doubtful; see the notes after them.", "structure": {"cell": {"a": 5.729, "c": 5.472}, "sites": [["Ba", "1a", 0, 0, 0], ["Hg", "1d", "1/3", "2/3", 0.5], ["Zn", "1f", "2/3", "1/3", 0.5], ["F", "6l", 0.3807, 0.0347, 0.7114]], "relaxed_in": "r²SCAN", "starting_structure": "a calculated one from the Alexandria database"}, "values": {"filled_shells": {"Ba 5p": {"electrons_per_atom": 6.0, "centre_eV": -9.46, "lower_mark_eV": -9.5, "upper_mark_eV": -8.3}, "Hg 5d": {"electrons_per_atom": 9.9, "centre_eV": -3.65, "lower_mark_eV": -4.8, "upper_mark_eV": -0.7}, "Zn 3d": {"electrons_per_atom": 10.0, "centre_eV": -2.66, "lower_mark_eV": -4.1, "upper_mark_eV": -0.5}, "F 2p": {"electrons_per_atom": 5.8, "centre_eV": -2.24, "lower_mark_eV": -4.3, "upper_mark_eV": -0.6}}, "shares_within_0.3_eV_of_the_valence_band_top_percent": {"F 2p": 62, "Hg 5d": 18, "Zn 3d": 17, "Ba 5d": 1, "the rest": 1}, "shares_within_0.3_eV_of_the_conduction_band_bottom_percent": {"F 2p": 16, "the rest": 83}, "shares_of_the_highest_filled_state_percent": {"F 2p": 64, "Zn 3d": 18, "Hg 5d": 18}, "shares_of_the_lowest_empty_state_percent": {"F 2p": 14, "the rest": 85}}, "ground_state": {"method": "r²SCAN", "program": "our DFT code", "energy_above_hull_meV_per_atom": 58, "magnetic_order": "none"}, "notes_on_the_results": {"notes": ["The highest energy at which Ba 5p holds most of the states is −9.38 eV, and the next band begins 4.55 eV above that.", "The rest of the states lies in shells that aren't named, such as most elements' outer s, or in no orbital, as between the atoms. At the conduction-band bottom it is so large that the named shells are a poor description. Most metals' empty p shells aren't projected on, so their neighbours' counts and shares take in part of that weight."]}, "run_times": {"this_property": ["Our DFT code, r²SCAN single point with density of states, 2 runs (9 atoms, 5×5×5 k-mesh, 1,210-point k-mesh for the density of states): 12 to 21 s each on 16 vCPUs (Intel Xeon).", "Of these, the runs added for the analysis of the shells (methods run: r²SCAN) used 3.2 vCPU-minutes.", "Of these, the runs added for the analysis of the band edges (methods run: r²SCAN) used 5.6 vCPU-minutes.", "A calculation may also rest on runs that weren't added for it."]}}